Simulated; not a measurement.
{"formula": "Au2NiAl", "space_group": "P4mm", "property": "Bader charges", "method": {"name": "r²SCAN, with Bader's analysis of the density", "program": "our DFT code", "known_error": "In our tests on over 100 crystals, our DFT code's and VASP's mean charges of an element differed by 0.01 e in the median, and by about 0.3 e at most, in perchlorates, where our DFT code's match a calculation with all the electrons."}, "notes": ["Sites are numbered by element in the order of the structure's list, and are given only where an element's atoms differ by 0.05 e or more.", "A Bader charge is not an oxidation state: in a salt it's usually smaller, and in an alloy it also counts how the atoms share the space.", "Our own script averages the atoms' charges, and gives any maximum of the density on a bond between two like atoms of a non-metal or metalloid to those atoms.", "Electrons between the atoms, as in an electride, count as an atom's unless the density has a maximum there.", "The values leave out spin–orbit coupling."], "values": {"mean_charges_e": {"Au": -0.57, "Ni": -0.84, "Al": 1.97}, "charges_of_unlike_sites_e": {"Au1": -0.84, "Au2": -0.29}, "mean_basin_volumes_Å3": {"Au": 19.4, "Ni": 14.5, "Al": 5.7}}, "structure": {"cell": {"a": 2.993, "c": 6.568}, "sites": [["Au", "1a", 0, 0, 0], ["Au", "1b", 0.5, 0.5, 0.3124], ["Ni", "1a", 0, 0, 0.5641], ["Al", "1b", 0.5, 0.5, 0.7453]], "relaxed_in": "r²SCAN", "starting_structure": "a calculated one from the Alexandria database"}, "ground_state": {"method": "r²SCAN", "program": "our DFT code", "energy_above_hull_meV_per_atom": 62, "magnetic_order": "none"}, "run_times": {"this_property": ["Our DFT code, r²SCAN single point with Bader charges (4 atoms, 3,388 k-points): 28 s on 4 vCPUs (AMD EPYC)."]}}